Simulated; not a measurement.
{"formula": "Rb2Se3", "space_group": "Cmc2_1", "property": "large polarons", "method": {"name": "r²SCAN+rVV10, by Fröhlich's model and Feynman's solution of it, from the band masses, the Born charges and the vibrations at Γ, with the response to a field in r²SCAN", "program": "dft", "known_error": "In our tests on six simple semiconductors and halides, the electrons' coupling lay within 20% of the value that follows from measurements in five (listed by Devreese, arXiv:cond-mat/0004497) and was half of it in CuCl (whose measured phonon we took from memory), and holes, edges of d or f bands and compounds of Pb, Bi or Po weren't tested."}, "notes": ["Spin–orbit coupling is left out. Where an edge is made of the levels of Se, other than s levels, it can change that carrier's mass severalfold, and the other values change with the mass.", "Masses are in electron masses, at the polar phonons' energy from each band edge, and α is the Fröhlich coupling. The model leaves out short-range forces, which can trap a carrier whatever its α.", "Here k is in the reciprocal vectors of the cell that is given."], "caution": "Some of these results are doubtful; see the notes after them.", "values": {"electron_frohlich_coupling": 1.75, "electron_polaron_binding_meV": 26, "electron_polaron_mass_m_e": 0.74, "hole_frohlich_coupling": 3.04, "hole_polaron_binding_meV": 47, "hole_polaron_mass_m_e": 3.6, "mean_longitudinal_polar_phonon_meV": 15}, "structure": {"cell": {"a": 7.766, "b": 10.853, "c": 7.838}, "sites": [["Rb", "4a", 0, 0.0802, 0], ["Rb", "4a", 0, 0.402, 0.2209], ["Se", "4a", 0, 0.2893, 0.6699], ["Se", "8b", 0.2411, 0.3377, 0.8473]], "relaxed_in": "r²SCAN+rVV10", "starting_structure": "a measured one from the Crystallography Open Database"}, "ground_state": {"method": "r²SCAN+rVV10", "program": "dft", "energy_above_hull_meV_per_atom": 0, "magnetic_order": "none"}, "notes_on_the_results": {"notes": ["ε∞ is 5.08 and ε₀ is 7.62, and 1/ε∞ − 1/ε₀, as a mean over directions, is 0.0676. The longitudinal polar modes that screen most lie between 8 and 31 meV. One mean stands for them only roughly.", "Electrons, at the zone-boundary point k = (0, 1, 0): the conductivity mass is 0.48, and α uses ⟨√m⟩² = 0.62. Summed over the polar modes, α is 1.75, and with a mean phonon of 15 meV the length √(ħ/2mω) is 20.5 Å. The polaron is bound by 26.4 meV, and its mass is 0.74. With the band's anisotropy, the coupling is taken to add to the polaron's mass as α = 2.19 would in a round band. By direction and band, the masses run from about 0.25 to 4.1 or more, so one mass stands for them only roughly.", "Holes, at a point near k = (0.65, 0.03, 0): the conductivity mass is 1.7, and α uses ⟨√m⟩² = 1.9. Summed over the polar modes, α is 3.04, and with a mean phonon of 15 meV the length √(ħ/2mω) is 11.5 Å. The polaron is bound by 46.8 meV, and its mass is 3.6. With the band's anisotropy, the coupling is taken to add to the polaron's mass as α = 3.37 would in a round band. By direction and band, the masses run from about 1.2 to 6.2 or more, so one mass stands for them only roughly.", "With so narrow a calculated gap, ε∞ and a light band's mass can be far off, and the polarons' values with them.", "The remaining notes are on the crystal's structure and ground state.", "At its size, the gap in r²SCAN+rVV10 is typically 20 to 40% too narrow, by our tests, and can be under half the real one."]}, "run_times": {"this_property": ["r²SCAN+rVV10 finite-difference Γ-point phonons with their ground state (10 atoms, 72 k-points): 89 s on 16 vCPUs (AMD EPYC).", "r²SCAN DFPT permittivity and Born charges with their ground state (10 atoms, 72 k-points, further k-points of its own for the field's response): 48 s on 16 vCPUs (AMD EPYC).", "r²SCAN+rVV10 single point with band energies, 2 runs (10 atoms, 72 k-points): 12 s (bands at 56 k-points) and 37 s (bands at 393 k-points) on 16 vCPUs (AMD EPYC).", "r²SCAN+rVV10 single point with band energies, 2 runs (10 atoms, 72 k-points): 20 s (bands at 8 k-points) and 22 s (bands at 1 k-point) on 4 vCPUs (AMD EPYC).", "Together these used 52 vCPU-minutes."]}}